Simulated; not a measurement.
{"series": "Al in place of the X (X is the site's own atom), at the dangling bond that H123 leaves in a stack of SiO₂ on Si(110), and in stacks of the same bonding, by the channel's share of Ge", "what_changes": "the channel's share of Ge", "about": "These values are gathered from the members' own records, and the series may have further members that aren't given here. A pair of members is compared in the methods that have both. The methods disagree on it if two put it in opposite orders, each by more than any stated margin, and it's otherwise too close to tell if one is within that margin. Signs are counted likewise. A percentage is null where the mean size is within the margin. Agreement between methods doesn't show that they're right.", "quantities": [{"quantity": "the energy that passivation takes up, in eV, with atoms exchanged with their elements and the Fermi level at mid-gap in the material that each member names", "methods_and_checks": [{"for": ["0%: a dangling bond on Si, backed by two O and one Si, with Si"], "about": "Plane-wave PAW DFT, with waves that fade out about a cutoff of 510 eV and end at 561, the one k-point (¼, ¼, ¼) and 0.01 eV of Gaussian smearing. The meta-GGA r²SCAN and the screened hybrid HSE06 each relaxed all the atoms, at a fixed lattice. The learned potential PET-MAD proposed the forms. Each defect is in its lowest held charge, and a group such as OH is whole unless a note says otherwise. A layer's band edges are calculated apart, in the same functional on a k-mesh, and lined up by the potential at its inner atoms. They are the bulk material's, and lack a thin layer's confinement, though a monolayer's are those of the lone sheet. A crystal's have r²SCAN's shift from spin–orbit coupling, which nothing else has, and a glass's lie in the tails of its bands. Against 10 measured activation energies of H₂'s reaction with dangling bonds and of the H's loss, with zero-point terms, HSE06 was 0.35 eV off on average (16% of their size). That missed our marks, but beat predicting no change between like cases. The others' mean misses were: HISS 0.36 eV (17%), r²SCAN 0.39 eV (18%). At the Si and Ge of a channel, its barriers counted from H₂ in the gas were on average 0.33 eV too low (21%), and its energies to free an H atom 0.48 eV too high (18%). Some of the measured barriers count from H₂ dissolved in the oxide, which could move that first error by 0.1 eV (6%) either way. Those are all in Si, SiGe, SiC or SiO₂, and no other material's, passivant's or step's energy was checked. r²SCAN's anharmonic X–H stretches were on average 2.6% from 12 measured ones, some of them on free surfaces. That failed our check, as it did no better between like cases than predicting no change. Against 10 measured levels of dangling bonds at Si and SiC under SiO₂, HSE06 was 0.58 eV off on average (28% of the gap). That failed our check, as it did no better between like cases than predicting no change. On Si its +1/0 levels were on average 0.31 eV too low (28%), and its 0/−1 levels 0.13 eV too high (12%). On SiC those of a C adatom over a second-layer C, which may not be the measured centre, were 2.01 eV too high (62%). Against 46 measured levels of main-group defects in bulk crystals, placed in the middle of such stacks' channels, HSE06 gave a value for 43, and was 0.13 eV off on average (7% of the gap). That missed our marks, but beat predicting no change between like cases. Against 24 measured levels of transition metals placed likewise, HSE06 was 0.18 eV off on average (13% of the gap). That passed our check. Against 9 measured levels in insulators, which are less surely assigned, HSE06 gave a value for 7, and was 0.54 eV off on average (8% of the insulator's calculated gap), mostly too low. That missed our marks, but beat predicting no change between like cases. Against 36 measured valence offsets at insulators, HSE06 was 0.73 eV off on average (36% of their size), mostly too low. That missed our marks, but beat predicting no change between like cases. HSE06's isotropic hyperfine couplings were a median of 22% from 9 measured ones. That missed our marks, but beat predicting no change between like cases. For SiO₂ on Si(110), the HSE06 barrier for holes from Si into amorphous SiO₂, as a mean over its interfaces, is 0.91 eV (20%) under the median of 4 laboratories' measurements. For SiO₂ on Si(110), the HSE06 barrier for electrons from the valence edge of Si into amorphous SiO₂, as a mean over its interfaces, is 0.33 eV (8%) under the median of 2 laboratories' measurements."}, {"for": ["25%: a dangling bond on Si, backed by two O and one Si, with Si₀.₇₅Ge₀.₂₅"], "about": "Plane-wave PAW DFT, with waves that fade out about a cutoff of 510 eV and end at 561, the one k-point (¼, ¼, ¼) and 0.01 eV of Gaussian smearing. The meta-GGA r²SCAN and the screened hybrid HSE06 each relaxed all the atoms, at a fixed lattice. The learned potential PET-MAD proposed the forms. Each defect is in its lowest held charge, and a group such as OH is whole unless a note says otherwise. A layer's band edges are calculated apart, in the same functional on a k-mesh, and lined up by the potential at its inner atoms. They are the bulk material's, and lack a thin layer's confinement, though a monolayer's are those of the lone sheet. A crystal's have r²SCAN's shift from spin–orbit coupling, which nothing else has, and a glass's lie in the tails of its bands. Against 10 measured activation energies of H₂'s reaction with dangling bonds and of the H's loss, with zero-point terms, HSE06 was 0.35 eV off on average (16% of their size). That missed our marks, but beat predicting no change between like cases. The others' mean misses were: HISS 0.36 eV (17%), r²SCAN 0.39 eV (18%). At the Si and Ge of a channel, its barriers counted from H₂ in the gas were on average 0.33 eV too low (21%), and its energies to free an H atom 0.48 eV too high (18%). Some of the measured barriers count from H₂ dissolved in the oxide, which could move that first error by 0.1 eV (6%) either way. Those are all in Si, SiGe, SiC or SiO₂, and no other material's, passivant's or step's energy was checked. r²SCAN's anharmonic X–H stretches were on average 2.6% from 12 measured ones, some of them on free surfaces. That failed our check, as it did no better between like cases than predicting no change. Against 10 measured levels of dangling bonds at Si and SiC under SiO₂, HSE06 was 0.58 eV off on average (28% of the gap). That failed our check, as it did no better between like cases than predicting no change. On Si its +1/0 levels were on average 0.31 eV too low (28%), and its 0/−1 levels 0.13 eV too high (12%). On SiC those of a C adatom over a second-layer C, which may not be the measured centre, were 2.01 eV too high (62%). Against 46 measured levels of main-group defects in bulk crystals, placed in the middle of such stacks' channels, HSE06 gave a value for 43, and was 0.13 eV off on average (7% of the gap). That missed our marks, but beat predicting no change between like cases. Against 24 measured levels of transition metals placed likewise, HSE06 was 0.18 eV off on average (13% of the gap). That passed our check. Against 9 measured levels in insulators, which are less surely assigned, HSE06 gave a value for 7, and was 0.54 eV off on average (8% of the insulator's calculated gap), mostly too low. That missed our marks, but beat predicting no change between like cases. Against 36 measured valence offsets at insulators, HSE06 was 0.73 eV off on average (36% of their size), mostly too low. That missed our marks, but beat predicting no change between like cases. HSE06's isotropic hyperfine couplings were a median of 22% from 9 measured ones. That missed our marks, but beat predicting no change between like cases."}], "members": [{"member": "0%: a dangling bond on Si, backed by two O and one Si, with Si", "note": "At mid-gap HSE06 has the charge +1 when bare, and 0 with the passivant.", "HSE06": -1.47, "HISS": -1.54, "r²SCAN": -1.48}, {"member": "25%: a dangling bond on Si, backed by two O and one Si, with Si₀.₇₅Ge₀.₂₅", "HSE06": -1.51, "HISS": -1.59, "r²SCAN": -1.47}], "agreement": {"margin": 0.05, "all methods": {"on_each_member's_sign": {"agree": 2, "disagree": 0}, "on_each_pair's_order": {"agree": 0, "disagree": 0, "too_close_to_tell": 1}}, "HISS against HSE06": {"on_each_member's_sign": {"agree": 2, "disagree": 0}, "on_each_pair's_order": {"agree": 0, "disagree": 0, "too_close_to_tell": 1}, "mean_difference": -0.075, "mean_absolute_difference_as_percent_of_the_mean_size": 5.0, "mean_absolute_difference_in_changes_between_members_as_percent_of_their_mean_size": null}, "r²SCAN against HSE06": {"on_each_member's_sign": {"agree": 2, "disagree": 0}, "on_each_pair's_order": {"agree": 0, "disagree": 0, "too_close_to_tell": 1}, "mean_difference": 0.015, "mean_absolute_difference_as_percent_of_the_mean_size": 1.7, "mean_absolute_difference_in_changes_between_members_as_percent_of_their_mean_size": null}}}]}